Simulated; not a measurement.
{"formula": "Ca6As2PI3", "space_group": "C2/m", "property": "Bader charges", "method": {"name": "r²SCAN+rVV10, with Bader's analysis of the density", "program": "our DFT code", "known_error": "In our tests on over 100 crystals, our DFT code's and VASP's mean charges of an element differed by 0.01 e in the median, and by about 0.3 e at most, in perchlorates, where our DFT code's match a calculation with all the electrons."}, "notes": ["A Bader charge is not an oxidation state: in a salt it's usually smaller, and in an alloy it also counts how the atoms share the space.", "Our own script averages the atoms' charges, and gives any maximum of the density on a bond between two like atoms of a non-metal or metalloid to those atoms.", "The values leave out spin–orbit coupling.", "The remaining notes are on the crystal's structure and ground state.", "The gap in r²SCAN+rVV10 is typically 20 to 30% too narrow, by our tests."], "values": {"mean_charges_e": {"Ca": 1.45, "As": -2.03, "P": -2.06, "I": -0.86}, "mean_basin_volumes_Å3": {"Ca": 14.9, "As": 42.7, "P": 40.4, "I": 48.4}}, "structure": {"cell": {"a": 7.509, "b": 13.003, "c": 7.792, "beta": 108.72}, "sites": [["Ca", "4i", 0.2639, 0, 0.8063], ["Ca", "8j", 0.2287, 0.1642, 0.1935], ["As", "4g", 0, 0.3333, 0], ["P", "2a", 0, 0, 0], ["I", "2d", 0, 0.5, 0.5], ["I", "4h", 0, 0.1668, 0.5]], "relaxed_in": "r²SCAN+rVV10", "starting_structure": "a calculated one from the Alexandria database"}, "ground_state": {"method": "r²SCAN+rVV10", "program": "our DFT code", "energy_above_hull_meV_per_atom": 0, "magnetic_order": "none"}, "run_times": {"this_property": ["Our DFT code, r²SCAN+rVV10 single point with Bader charges (12 atoms, 5×5×5 k-mesh): 20 s on 16 vCPUs (Intel Xeon)."]}}